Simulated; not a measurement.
{"series": "Core levels after a step on bare W(110): SiL₄ dissociates at its bond to L", "what_changes": "the ligand L", "about": "These values are gathered from the members' own records, and the series may have further members that aren't given here. A pair of members is compared in the methods that have both. The methods disagree on it if two put it in opposite orders, each by more than any stated margin, and it's otherwise too close to tell if one is within that margin. Signs are counted likewise. A percentage is null where the mean size is within the margin. Agreement between methods doesn't show that they're right.", "quantities": [{"quantity": "Si 2p3/2 binding energy from the Fermi level, in eV", "methods_and_checks": ["Plane-wave PAW DFT in VASP 6.6.1, as the difference of total energies with and without a core hole, corrected on a surface for the hole's periodic images. Each functional takes the same structure, which r²SCAN+rVV10 in our DFT code relaxed, mostly from a learned potential's proposal. Each element's binding energies are tied to one measured line, so the functionals' agreement on their size shows little, and it's their changes between members that test them. The runs have a frozen core, and on our test molecules r²SCAN's 2p shifts of Al, Si, P and S were on average 6 to 7% larger than all-electron PySCF's, by up to 0.6 eV, and some metals' were off by as large a share or more. A small shift whose initial- and final-state parts nearly cancel can be off by a larger one. A member with unlike atoms of an element gives the sort that its note names. Unless the quantity names an element, that atom can be of another element from one member to the next, as the one that binds comes first. Outside metals each face has its own zero, its vacuum level, so a change of binding energy between faces includes that of their potentials, and spectra wouldn't show it as it stands. Members can differ in their site and coverage, and their own records have the known errors."], "members": [{"member": "Cl", "note": "2p3/2 of Si in Cl3Si, bonded to 3 Cl, and to 3 W of the surface; its own record has a doubt; its sort is unchecked against measurements", "r²SCAN": 101.31, "RPBE": 101.25, "PBEsol": 101.29}, {"member": "H", "note": "2p3/2 of Si in SiH3, bonded to 3 H, and to 3 W of the surface; its sort is unchecked against measurements", "r²SCAN": 99.67, "RPBE": 99.72, "PBEsol": 99.76}], "agreement": {"margin": 0.1, "all methods": {"on_each_member's_sign": {"agree": 2, "disagree": 0}, "on_each_pair's_order": {"agree": 1, "disagree": 0}}, "RPBE against r²SCAN": {"on_each_member's_sign": {"agree": 2, "disagree": 0}, "on_each_pair's_order": {"agree": 1, "disagree": 0}, "mean_difference": -0.005, "mean_absolute_difference_as_percent_of_the_mean_size": 0.1, "mean_absolute_difference_in_changes_between_members_as_percent_of_their_mean_size": 6.7}, "PBEsol against r²SCAN": {"on_each_member's_sign": {"agree": 2, "disagree": 0}, "on_each_pair's_order": {"agree": 1, "disagree": 0}, "mean_difference": 0.035, "mean_absolute_difference_as_percent_of_the_mean_size": 0.1, "mean_absolute_difference_in_changes_between_members_as_percent_of_their_mean_size": 6.7}}}, {"quantity": "shift from the substrate's own line, of a surface atom that the species has changed, in eV", "methods_and_checks": ["Plane-wave PAW DFT in VASP 6.6.1, as the difference of total energies with and without a core hole, corrected on a surface for the hole's periodic images. Each functional takes the same structure, which r²SCAN+rVV10 in our DFT code relaxed, mostly from a learned potential's proposal. Each element's binding energies are tied to one measured line, so the functionals' agreement on their size shows little, and it's their changes between members that test them. The runs have a frozen core, and on our test molecules r²SCAN's 2p shifts of Al, Si, P and S were on average 6 to 7% larger than all-electron PySCF's, by up to 0.6 eV, and some metals' were off by as large a share or more. A small shift whose initial- and final-state parts nearly cancel can be off by a larger one. A member with unlike atoms of an element gives the sort that its note names. Unless the quantity names an element, that atom can be of another element from one member to the next, as the one that binds comes first. Outside metals each face has its own zero, its vacuum level, so a change of binding energy between faces includes that of their potentials, and spectra wouldn't show it as it stands. Members can differ in their site and coverage, and their own records have the known errors."], "members": [{"member": "Cl", "note": "4f7/2 of surface W bonded to 10 W, and to Si of the species; its own record has a doubt; its sort is unchecked against measurements", "r²SCAN": -0.53, "RPBE": -0.49, "PBEsol": -0.48}, {"member": "H", "note": "4f7/2 of surface W bonded to H and 10 W, and to Si of the species; its sort is unchecked against measurements", "r²SCAN": -0.29, "RPBE": -0.28, "PBEsol": -0.29}], "agreement": {"margin": 0.1, "all methods": {"on_each_member's_sign": {"agree": 2, "disagree": 0}, "on_each_pair's_order": {"agree": 1, "disagree": 0}}, "RPBE against r²SCAN": {"on_each_member's_sign": {"agree": 2, "disagree": 0}, "on_each_pair's_order": {"agree": 1, "disagree": 0}, "mean_difference": 0.025, "mean_absolute_difference_as_percent_of_the_mean_size": 6.1, "mean_absolute_difference_in_changes_between_members_as_percent_of_their_mean_size": 12.5}, "PBEsol against r²SCAN": {"on_each_member's_sign": {"agree": 2, "disagree": 0}, "on_each_pair's_order": {"agree": 1, "disagree": 0}, "mean_difference": 0.025, "mean_absolute_difference_as_percent_of_the_mean_size": 6.1, "mean_absolute_difference_in_changes_between_members_as_percent_of_their_mean_size": 20.8}}}]}